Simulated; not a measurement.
{"formula": "HfOS", "space_group": "P2_13", "property": "lattice thermal conductivity", "of": {"temperature_K": 300}, "method": {"name": "the phonons' Boltzmann equation with three-phonon, four-phonon and isotope scattering, and wave-like tunnelling between branches, on forces from r²SCAN", "program": "The DFT code, phono3py 4.13 and FourPhonon 1.3, with our own scripts for the force constants", "known_error": "In our test of r²SCAN near 300 K on 44 crystals that are bonded in three dimensions, it lay typically 13% above single crystals' measured values and 50% above polycrystals', and one in ten was off by a factor of 2."}, "notes": ["The crystal is taken as perfectly ordered, and any mixing of its elements on one kind of site, as in a solid solution, would usually lower the conductivity, and greatly if their masses differ widely.", "The conductivity is a mean over directions, for the perfect lattice as it is at 0 K, whether or not that survives to this temperature.", "The force constants were fitted to the forces in 90 randomly displaced supercells, with Born charges found by perturbation theory with r²SCAN.", "The strongest bonds set the cubic forces' share, which says little of a loosely held atom.", "The carriers' medians are weighted by the heat that each mode carries, and that of the free path needn't be the product of the other two. These medians follow whichever modes still carry the heat, so more scattering can raise them.", "Branches are counted from the lowest at each wavevector.", "The phonons' mesh has 729 wavevectors, and a listed mode's share of the heat is that of all its equivalent wavevectors together. The modes nearest Γ also stand for the longer waves that the mesh misses, so their shares, and those of the lowest frequencies, depend on the mesh.", "Tunnelling between branches is in the conductivity, and is left out of the shares of the heat and of the medians.", "The grains' walls are taken to scatter every phonon.", "Wavevectors q are in the reciprocal axes of the conventional cell.", "The values leave out spin–orbit coupling.", "The remaining notes are on the crystal's structure and ground state.", "The gap in r²SCAN is typically 20 to 30% too narrow, by our tests.", "With spin–orbit coupling a gap in r²SCAN is usually too narrow, so it needn't be nearer the real one than the gap without."], "caution": "The crystal's structure or ground state is in some doubt; see the notes after the results.", "structure": {"cell": {"a": 5.681}, "sites": [["Hf", "4a", 0.32, 0.32, 0.32], ["O", "4a", 0.9048, 0.9048, 0.9048], ["S", "4a", 0.5812, 0.5812, 0.5812]], "relaxed_in": "r²SCAN", "starting_structure": "a calculated one from the Materials Project"}, "values": {"conductivity_W_per_m_K": 9.0, "isotopically_pure_conductivity_W_per_m_K": 9.1, "conductivity_in_100_nm_grains_W_per_m_K": 5.4, "frequency_below_which_heat_is_carried_in_100_nm_grains_cm-1": {"50%": 76, "90%": 173}, "percent_of_heat_by_the_lowest_three_branches_in_100_nm_grains": 60, "lattice_thermal_diffusivity_mm2_per_s": 4.0, "isochoric_heat_capacity_MJ_per_m3_K": 2.25, "heat_carriers": {"median_free_path_nm": 56, "median_speed_km_per_s": 2.4, "median_lifetime_ps": 19, "percent_of_heat_capacity_that_carries_half_the_heat": 1.3}, "frequency_below_which_heat_is_carried_cm-1": {"50%": 60, "90%": 147}, "percent_of_heat_by_frequency_cm-1": {"0 to 25": 5, "25 to 50": 34, "50 to 75": 26, "75 to 100": 11, "100 to 125": 5, "125 to 150": 9, "150 to 175": 3, "175 to 200": 1, "200 to 225": 0, "225 to 250": 1, "over 250": 4}, "percent_of_heat_by_branch": {"1": 26, "2": 23, "3": 25, "4": 3, "5": 2, "6": 2, "7 to 36": 20}, "modes_that_carry_the_most_heat": [{"branch": 3, "at": "q = (1/9, 0, 0)", "equivalent_wavevectors": 6, "frequency_cm-1": 34, "speed_km_per_s": 5.1, "lifetime_ps": 81, "percent_of_heat": 8.2}, {"branch": 3, "at": "q = (1/9, 1/9, 0)", "equivalent_wavevectors": 12, "frequency_cm-1": 49, "speed_km_per_s": 5.0, "lifetime_ps": 32, "percent_of_heat": 5.2}, {"branch": 1, "at": "q = (1/9, 1/9, 0)", "equivalent_wavevectors": 12, "frequency_cm-1": 25, "speed_km_per_s": 2.6, "lifetime_ps": 100, "percent_of_heat": 4.7}, {"branch": 1, "at": "q = (1/9, 0, 0)", "equivalent_wavevectors": 6, "frequency_cm-1": 18, "speed_km_per_s": 2.8, "lifetime_ps": 94, "percent_of_heat": 2.8}, {"branch": 2, "at": "q = (1/9, 1/9, 0)", "equivalent_wavevectors": 12, "frequency_cm-1": 26, "speed_km_per_s": 2.8, "lifetime_ps": 51, "percent_of_heat": 2.7}, {"branch": 2, "at": "q = (1/9, 0, 0)", "equivalent_wavevectors": 6, "frequency_cm-1": 19, "speed_km_per_s": 2.9, "lifetime_ps": 83, "percent_of_heat": 2.6}, {"branch": 3, "at": "q = (2/9, 1/9, 1/9)", "equivalent_wavevectors": 24, "frequency_cm-1": 80, "speed_km_per_s": 4.0, "lifetime_ps": 14, "percent_of_heat": 2.3}, {"branch": 2, "at": "q = (2/9, 1/9, 1/9)", "equivalent_wavevectors": 24, "frequency_cm-1": 44, "speed_km_per_s": 2.5, "lifetime_ps": 31, "percent_of_heat": 2.0}], "heat_capacity_weighted_anharmonic_linewidth_percent_of_frequency": 0.77, "cubic_forces_at_classical_thermal_displacements_percent_of_harmonic": 13, "four_phonon_percent_of_heat_carrying_phonons_scattering": 3, "tunnelling_percent_of_conductivity": 1}, "ground_state": {"method": "r²SCAN", "program": "dft", "energy_above_hull_meV_per_atom": 0, "magnetic_order": "none"}, "notes_on_the_results": {"notes": ["The conductivity would be 3% higher without four-phonon scattering, and unchanged in the relaxation-time approximation.", "Our own correction for the longest sound waves, which phono3py's mesh samples poorly, gives 12% of the conductivity.", "By the fitted force constants, the lowest optical mode at Γ is 107 cm⁻¹, with 96% of its kinetic energy on Hf; and the lowest mode of the waves that double the cell, at X, is 72 cm⁻¹, moving the atoms mostly across the wavevector, with 87% of its kinetic energy on Hf.", "A separate calculation of its harmonic spectrum, by frozen waves, found no imaginary mode at its own wavevectors.", "The remaining notes are on the crystal's structure and ground state.", "Learned potentials relaxed some other structures of this formula and put them higher, and DFT didn't calculate them, so one may still be lower."]}, "run_times": {"this_property": ["Drawing of randomly displaced supercells: 1 s on 4 vCPUs (AMD EPYC).", "r²SCAN single point, 48 runs: from 18 s (36 atoms, 6 k-points) to 44 s (60 atoms, 4 k-points) on 4 vCPUs (AMD EPYC), summing to 26 min.", "r²SCAN single point, 46 runs: from 9 s to 24 s (both of those: 48 atoms, 2×2×2 k-mesh) on 16 vCPUs (AMD EPYC), summing to 12 min.", "r²SCAN DFPT permittivity and Born charges with their ground state (12 atoms, 54 k-points, further k-points of its own for the field's response): 22 s on 4 vCPUs (AMD EPYC).", "phono3py and FourPhonon, phonon Boltzmann transport with three-phonon scattering and randomly sampled four-phonon processes, after a fit of force constants to given forces (12 atoms, 729 three-phonon q-points): 99 s on 16 vCPUs (AMD EPYC).", "Together these used 5.4 vCPU-hours."]}}